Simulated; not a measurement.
{"formula": "Mg2CrPd8", "space_group": "C2/m", "property": "plasma frequency and Fermi velocity", "method": {"name": "r²SCAN", "program": "The DFT code and BoltzTraP2 26.3.1", "known_error": "In our tests on 28 metals, its plasma frequencies missed the measured ones by 13% in the median and were mostly too high, most of all in the magnets Fe and FeSn, at 1.7 and 2.6 times the measured."}, "notes": ["BoltzTraP2 interpolated the bands from 15662 irreducible k-points. The sums over the Fermi surface are at 300 K, without spin–orbit coupling, averaged over magnetic domains. The plasma frequency is Drude's, unscreened. All electrons are taken to have one mean free path λ, which isn't calculated. Correlations that make electrons heavier are left out.", "These are the figures of the magnetic order that is given, and can change much with that order.", "The remaining notes are on the crystal's structure and ground state.", "r²SCAN puts the magnetic metals Cr, Fe and Co too low in energy beside many of their compounds, so one that has been made can seem unstable, most of all where that element is among its competing phases.", "r²SCAN can give a metal moments that are too large, or that the real one lacks, and can choose the wrong order."], "values": {"plasma_frequency_eV": 2.72, "rms_fermi_velocity_1e5_m_per_s": 2.39, "resistivity_times_mean_free_path_1e-16_ohm_m2": 19.1, "lowest_plasma_frequency_eV": 2.52, "highest_plasma_frequency_eV": 2.9, "resistivity_times_mean_free_path_along_best_axis_1e-16_ohm_m2": 17.5, "resistivity_times_mean_free_path_along_worst_axis_1e-16_ohm_m2": 22.5}, "structure": {"cell": {"a": 13.99, "b": 3.988, "c": 6.217, "beta": 106.49}, "sites": [["Mg", "4i", 0.2769, 0, 0.348], ["Cr", "2a", 0, 0, 0], ["Pd", "4i", 0.0944, 0, 0.4529], ["Pd", "4i", 0.179, 0, 0.912], ["Pd", "4i", 0.3612, 0, 0.8151], ["Pd", "4i", 0.4576, 0, 0.2724]], "relaxed_in": "r²SCAN", "starting_structure": "a calculated one from the Alexandria database"}, "ground_state": {"method": "r²SCAN", "program": "dft", "energy_above_hull_meV_per_atom": 29, "magnetic_order": "antiferromagnetic"}, "notes_on_the_results": {"notes": ["The plasma frequency is 2.90 eV at 4° from [10−1], 2.73 along b and 2.52 at 25° from the normal to the ab plane, with a root mean square of 2.72. On their own k-mesh, these sums have 0.75 states per eV and atom at the Fermi level.", "The resistivity times λ is 17.5 × 10⁻¹⁶ Ω m² along b, 17.9 along [10−1] and 22.5 at 22° from the normal to the ab plane, with a harmonic mean of 19.1."]}, "run_times": {"this_property": ["r²SCAN single point with band energies, 124 runs (22 atoms, 288 k-points, spin-polarised): from 96 s (bands at 128 k-points) to 9.5 min (bands at 245 k-points) on 16 vCPUs, summing to 5.2 h.", "BoltzTraP2, band interpolation and Boltzmann transport, 4 runs (22 atoms, 24 bands): from 6 s (128 irreducible k-points) to 47 s (2,738 irreducible k-points) on 4 vCPUs (AMD EPYC), summing to 74 s.", "BoltzTraP2, band interpolation and Boltzmann transport, 2 runs (22 atoms, 24 bands): 3.3 min (7,407 irreducible k-points) and 14 min (15,662 irreducible k-points) on 32 vCPUs.", "Together these used 92 vCPU-hours."]}}